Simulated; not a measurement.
{"formula": "Cu3SeCl2", "space_group": "Cc", "property": "relaxed structure and formation energy", "method": {"name": "r²SCAN", "program": "dft", "known_error": "On oxides and halides in our tests, it missed measured formation enthalpies by 0.07 eV per atom and volumes by 1% on average. Its competing phases and elements may have used any of our builds. Put on one zero, their energies agreed within 0.13 meV per atom in nine of ten, but about one magnetic run in fifty ended in another state."}, "notes": ["A learned potential took the relaxation's first steps, and DFT finished it. No distortion of lower symmetry was looked for, except any that an order of spins or orbitals brings, so the crystal may be unstable against one.", "The hull is built from a list of measured and predicted phases of these elements, in the same method. Most of those were relaxed by a learned potential and then loosely by DFT, which in a few left the potential's cell as it was.", "In our tests the cohesive energies of 22 transition metals missed by 0.4 eV per atom on average, and a compound carries its elements' errors in proportion.", "The states at the Fermi level are averaged over about 0.1 eV.", "A label such as Cu1 counts that element's sites, in the structure's order.", "The formation energy is relative to fcc Cu, trigonal Se and Cl₂ molecules.", "Our list of phases has no other structure of this formula, so none was compared.", "r²SCAN binds monovalent Cu in halides too weakly against divalent Cu and the metal, by 0.3 to 0.5 eV for each Cu atom in our tests against measurement. So it makes the real CuCl, CuBr and CuI unstable, and halides with less Cu too stable."], "values": {"formation_energy_eV_per_atom": -0.434, "energy_above_hull_meV_per_atom": 50, "cohesive_energy_eV_per_atom": 3.24, "band_gap_eV": 0.0, "states_at_fermi_level_per_eV_per_atom": 0.61, "unenhanced_sommerfeld_coefficient_mJ_per_K2_per_mol_of_atoms": 1.44, "density_g_per_cm3": 4.72, "volume_Å3_per_atom": 19.95, "magnetic_order": "none", "dimensions_of_bonding": 3, "is_polar": true, "nearest_neighbours_Å": {"Cu–Se": 2.29, "Cu–Cl": 2.34}, "neighbours": {"Cu1": "2 Se at 2.30 and 2.32 Å and 2 Cl at 2.37 and 2.40 Å [CuSe₂Cl₂ tetrahedron]", "Cu2": "1 Se at 2.30 Å and 3 Cl (1 at 2.34, 1 at 2.38 and 1 at 2.41 Å) [CuSeCl₃ tetrahedron, angles 106 to 114°]", "Cu3": "1 Se at 2.29 Å and 3 Cl (1 at 2.34, 1 at 2.36 and 1 at 2.39 Å) [CuSeCl₃ tetrahedron, angles 106 to 114°]", "Se": "4 Cu (1 at 2.29, 2 at 2.30 and 1 at 2.32 Å)", "Cl1": "4 Cu (2 at 2.34, 1 at 2.39 and 1 at 2.40 Å)", "Cl2": "4 Cu at 2.36 to 2.41 Å"}, "shortest_distances_of_other_pairs_Å": {"Cu–Cu": 3.71}, "lowest_mixture_of_other_formulas": [{"formula": "Cu3Cl4", "space_group": "I-42m", "share_of_atoms": 0.583, "formation_energy_eV_per_atom": -0.693, "structure_is_from": "OQMD"}, {"formula": "Cu3Se2", "space_group": "P-42_1m", "share_of_atoms": 0.417, "formation_energy_eV_per_atom": -0.191, "structure_is_from": "the Materials Project"}], "energy_above_that_mixture_meV_per_atom": 50}, "structure": {"cell": {"a": 6.711, "b": 11.567, "c": 6.531, "beta": 109.15}, "sites": [["Cu", "4a", 0, 0.0824, 0], ["Cu", "4a", 0.0009, 0.2475, 0.5057], ["Cu", "4a", 0.0202, 0.4162, 0.9957], ["Se", "4a", 0.3819, 0.4181, 0.1233], ["Cl", "4a", 0.3779, 0.0821, 0.1171], ["Cl", "4a", 0.3805, 0.2462, 0.6208]], "relaxed_in": "r²SCAN", "before_relaxation": {"source": "a calculated one from the Alexandria database", "space_group": "Cc", "cell": {"a": 6.789, "b": 11.698, "c": 6.61, "beta": 109.13}, "sites": [["Cu", "4a", 0, 0.0818, 0], ["Cu", "4a", 0.0012, 0.2489, 0.5086], ["Cu", "4a", 0.0247, 0.4138, 0.997], ["Se", "4a", 0.3848, 0.4175, 0.1247], ["Cl", "4a", 0.3804, 0.0811, 0.1197], ["Cl", "4a", 0.3828, 0.2468, 0.6233]]}}, "notes_on_the_results": {"notes": ["Through its 2 Se and 2 Cl, Cu1 shares corners with 12 Cu (Cu–Se/Cl–Cu 107 to 113°). Through their 1 Se and 3 Cl, Cu2 and Cu3 each share corners with 12 Cu (Cu–Cl/Se–Cu 105 to 113°).", "No lower state came from starting with parallel or opposed spins."]}, "run_times": {"relaxation_and_ground_state": ["The learned potential PET-MAD, first guess at the structure, which DFT may not use (12 atoms): 13 s on 4 vCPUs (Intel Xeon).", "r²SCAN single point, 2 runs (12 atoms): 36 s (36 k-points, spin-polarised) and 36 s (135 k-points, light settings) on 4 vCPUs (Intel Xeon).", "r²SCAN single point, 16 runs (12 atoms): from 14 s to 33 s (both of those: 135 k-points, spin-polarised, light settings) on 16 vCPUs, summing to 6.5 min.", "r²SCAN relaxation (12 atoms, 180 k-points, 5 steps): 30 s on 16 vCPUs (Intel Xeon).", "r²SCAN single point with band energies (12 atoms, 192 k-points, bands at 285 k-points): 52 s on 16 vCPUs (Intel Xeon).", "Together these used 2.2 vCPU-hours."]}}